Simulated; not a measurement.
{"formula": "Sr2MgWO6", "space_group": "I4/m", "property": "point defect", "of": {"defect": "Sr vacancy"}, "method": {"name": "r²SCAN supercell at one k-point, searched from several starting structures in PBEsol, corrected for its size, and set against HSE06's band edges", "program": "VASP 6.6.1, with our DFT code for the band edges and the permittivity, and pydefect 0.10.1 for the correction", "known_error": "This sort of defect wasn't checked systematically, but donors' levels deeper than 0.1 eV were 0.4 eV from measured ones on average, and anion vacancies' 0.6 eV, and localised holes were up to 0.8 eV too deep; formation energies were 0.5 eV off for Schottky and Frenkel pairs, nearly all in halides, and a like calculation of neutral oxygen vacancies was 0.8 eV off."}, "notes": ["Charges from +4 to −2 were calculated, in a supercell of 60 atoms whose images lie 9.7 Å apart. There, at one mean-value k-point, away from Γ, VASP relaxed 41 defect structures with PBEsol, and then, with r²SCAN, the best at each charge that the defect held. A relaxation stops, often at its first step in the second functional, once it is predicted to gain under 4 meV more in the first or 8 meV in the second, and that gain is counted. One that runs out of steps may have up to 50 meV left. The size correction (after Kumagai and Oba) uses a static permittivity of 19 to 22 by axis.", "Only the nearest neighbours are listed, so longer bonds may be left out. In such a compound of W, HSE06's gap may be too wide as well as too narrow, and the levels' depths err with it. The edges' error also passes into the formation energies of charged states, and of those with a shallow or localised carrier.", "The remaining notes are on the crystal's structure and ground state.", "In a wide-gap oxide of Ti, V, Nb, Ta, Mo or W, the gap in r²SCAN is typically 0 to 15% below the measured edge of absorption, by our tests."], "caution": "Some of these results are doubtful; see the notes after them.", "structure": {"cell": {"a": 5.57, "c": 7.971}, "sites": [["Sr", "4d", 0, 0.5, 0.25], ["Mg", "2a", 0, 0, 0], ["W", "2b", 0, 0, 0.5], ["O", "4e", 0, 0, 0.259], ["O", "8h", 0.2238, 0.2946, 0]], "relaxed_in": "r²SCAN", "starting_structure": "a calculated one from the Materials Project"}, "values": {"host_band_gap_eV": 4.46, "stable_charges": [2, -1, -2], "further_charges_may_be_stable": true, "transition_levels": [{"charges": "+2/-1", "above_valence_band_eV": 0.66, "below_conduction_band_eV": 3.8}, {"charges": "-1/-2", "above_valence_band_eV": 1.12, "below_conduction_band_eV": 3.34, "kind": "hole localised at the defect"}], "formation_energy_with_fermi_level_at_valence_band_top_eV": {"+4": null, "+2": null, "0": 4.21, "-1": 4.58, "-2": 5.71}, "formation_energy_with_fermi_level_in_mid_gap_eV": 1.25, "growth_for_these_energies": {"favours_the_defect": "most", "chemical_potentials_from_elements_at_0_K_eV": {"Sr": -5.8}, "in_equilibrium_with": ["O₂ gas at 1000 K and 1 bar", "solid MgO from the Materials Project", "solid SrWO₄ from the Materials Project"]}, "opposite_growth": {"chemical_potentials_from_elements_at_0_K_eV": {"Sr": -1.84}, "in_equilibrium_with": ["elemental W", "solid MgO from the Materials Project", "solid SrO from the Materials Project"], "adds_to_formation_energy_eV": 3.96}, "unpaired_electrons": {"+2": 0, "-1": 1, "-2": 0}, "capture_of_a_carrier": {"charge_before": -1, "captures": "electron", "zero_phonon_line_eV": 3.34, "relaxation_energy_eV": 1.36, "mean_phonon_energy_meV": 50, "huang_rhys_factor": 27.3, "classical_barrier_to_nonradiative_capture_eV": 0.73, "emission_peak_if_radiative_eV": 1.98, "emission_width_at_300_K_eV": 0.71}}, "ground_state": {"method": "r²SCAN", "program": "our DFT code", "energy_above_hull_meV_per_atom": 0, "magnetic_order": "none"}, "notes_on_the_results": {"notes": ["Aligned by the mean electrostatic potential, HSE06's valence-band top lies 0.74 eV below r²SCAN's, and its conduction-band bottom 0.38 eV above r²SCAN's, whose gap is 3.34 eV with the supercell's settings. These values leave out spin–orbit coupling, which narrows the ground state's gap by 0.02 eV. Unless it is said below, a deep level stays put while those edges move, so its depth changes by that edge's shift.", "The level (+2/−1) is where those two charges cross, but the charge +1 may be stable between them, since its electron might trap itself in so polar a crystal, and no distortion that would trap it was calculated. At the level (−1/−2) the hole is localised on a single O (one with 1 Mg, 3 Sr and 1 W neighbours). Its energy is taken from the orbital that it empties, in the distorted cell with that orbital filled, since r²SCAN would spread it out, and moves with the valence-band top from r²SCAN to HSE06.", "At a charge of −2, its 12 nearest O (at first 2.61 to 3.01 Å away) move about 0.1 Å outwards. At a charge of +2, one O atom nearby moves 2.5 Å, into the empty site, and then has 2 O at 1.48 to 1.51 Å. At a charge of −1 the defect has the localised hole. 73% of its orbital is on one O, with 11% on another O nearby. The first O's bond to W, of 1.88 Å, lengthens by 0.21 Å, its bond to Mg, of 2.04 Å, hardly changes, and its 3 bonds to Sr, of 2.61 to 3.01 Å, change by between −0.08 and +0.18 Å.", "At a charge of 0 it or the atoms near it can rearrange, but the best such structure that was found misses being stable by 0.29 eV where it comes nearest: one O atom nearby moves 1.5 Å, and then has 1 O at 1.51 Å.", "At a charge of −1 the defect can capture an electron from the conduction-band bottom, which frees 3.34 eV. The atoms then move, by 3.5 amu^½ Å in mass-weighted distance, and give 1.36 eV to phonons, so the emission peaks at 1.98 eV. Of that relaxation, 0.37 eV is the correction for the cell's size, mostly for the ions' polarisation beyond it. The motion and its forces are only those within the cell. By the forces that set off that motion, the phonons' mean energy is 50 meV, and so the Huang–Rhys factor is 27. That makes the band 0.61 eV wide at half its height in the cold, and 0.71 eV at 300 K. The two states' parabolas cross 0.73 eV up, which is the classical barrier to capture without light. Any error in HSE06's gap passes into these energies. Stiff modes rule the phonons' mean energy, so the Huang–Rhys factor is a lower bound. The electron is taken from its band's edge, though by this method it first traps itself in this crystal, by 0.40 eV, which would lower the zero-phonon line by as much. In our tests in GaN, this method's emission peaks were 0.15 to 0.9 eV too low.", "At a charge of +4, +2, +1 and 0 at least one starting structure didn't settle, or rearranged the whole cell, and is left out. At a charge of 0 or above, the vacancy's holes can bond the anions around it in many ways. So further starting structures brought those anions together, or moved one towards the empty site. The most promising new structures, if any, were also relaxed in r²SCAN, and count where it finds them clearly lower. A still lower one isn't ruled out.", "Where this defect's charge is +4 or +2, an atom has left its site, or a carrier lies some way off, so the defect has no clear centre. The size correction's point charge is then put at whichever of several places, among the defect's parts, makes the correction largest. One point charge describes so extended a defect only roughly, so those energies and their levels are less sure.", "These further numbers aren't settled. A state at a charge of +3 isn't counted, since this method can't put a further, loosely held hole on the same footing as the trapped first one. With a calculated band mass of 1.2 free-electron masses, a hydrogen-like model would bind the electron at a charge of +1 by roughly 0.15 eV.", "With the Fermi level at the valence-band top, Mg on Sr's site and a distant vacancy of Mg together may cost less, so there this vacancy may turn into such a pair. By this method a hole also traps itself in the perfect crystal, by 0.57 eV, so no more than the rest of its depth binds it to the defect.", "O₂ is taken as no richer than at 1000 K and 1 bar, and all else is at 0 K. With the Fermi level less than 1.60 eV below the conduction-band bottom its energy is below zero, so it would form until it had pushed the Fermi level back.", "Separate calculations, on this crystal or similar ones, suggest that, at a charge of +4, the vacancy may have a lower structure than this search found, in which an atom of another element has left its own site for the empty one. So the values that this is estimated to change most aren't given, and others may be off by some tenths of an eV. The other values and notes are for the structures that were found, which may persist behind a barrier that wasn't calculated.", "At one or more charges, the potentials at the distant atoms, on which the correction for the supercell's size is aligned, disagree among themselves. So that correction is unusually uncertain there, and the values that it's likeliest to spoil aren't given."]}, "run_times": {"this_property": ["Our DFT code, HSE06 single point with band energies (10 atoms, 4×4×4 k-mesh, bands at 5 k-points): 20 s on 16 vCPUs (AMD EPYC).", "Our DFT code, r²SCAN single point with band energies (10 atoms, 6×6×6 k-mesh, bands at 4 k-points): 6 s on 4 vCPUs (AMD EPYC).", "Our DFT code, r²SCAN DFPT Γ-point phonons, permittivity and Born charges with their ground state (10 atoms, 4×4×4 k-mesh, further k-points of its own for the field's response): 9 s on 16 vCPUs (AMD EPYC).", "pydefect, finite-size charge corrections, 41 runs: 2 to 5 s each on 4 vCPUs, summing to 1.9 min.", "Its runs, timed or not, include those on the perfect crystal, and any on an element, but not those behind its hull of competing phases."]}}